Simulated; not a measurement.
{"material": "amorphous Lu₀.₉Ti₀.₁O₁.₅₅ on GaN", "family": "amorphous insulators on GaN and silicon carbide", "design": {"channel": "GaN", "host": "Lu", "guest": "Ti", "share": 0.1, "nitrogen": 0}, "what": "one periodic stack of amorphous Lu₀.₉Ti₀.₁O₁.₅₅ and GaN(0001), with two interfaces", "formula": "Ga120Lu36Ti4H18N120O71", "method": "Quenched from the melt with the learned potential PET-MAD, and partly relaxed in r²SCAN with the channel's inner planes held. The barriers use this stack's line-up, HSE06 edges for the channel, and dielectric-dependent PBE0 edges for the vibrating glass. The channel is two mirrored halves, whose backs are capped with hydrogen and face each other across a gap.", "check_against_measurements": {"summary": "Barriers for holes were compared with 18 photoemission values from three groups, mostly of simple oxides on GaN. A change of insulator within one group's values was 0.63 eV off, against 1.03 eV for predicting no change, but among the metal oxides alone it was hardly better than predicting no change. Barriers for electrons failed the same check (1.6 eV off, no better than no change), and oxynitrides, the interface's own dipole and the other properties are unchecked.", "properties": {"barrier for holes": {"bar": "missed, with an error in a change of 0.63 eV, where 0.5 was allowed and predicting no change gives 1.03", "least_change_taken_as_resolved": "0.65 eV"}}, "failed": {"barrier for electrons": "an error in a change of 1.63 eV, against a bar of 0.50 and 1.60 for predicting no change"}}, "known_limit": "Against 12 measured cases on GaN and SiC, ten of this method's conduction edges were within about 0.8 eV, as often high as low. MgO's was about 3 eV too low, and that of an oxide of Al and Ti 1.5 eV too high. So a change in the barrier for electrons between insulators was no better than predicting none.", "caveats": ["By our own rule, a cell is partly crystallised if its cations' strongest Bragg peak is over half a perfect crystal's. Glassy ones have 0.15 to 0.4 of it, and some lie between.", "The hybrid's gaps of these glasses can miss those of real films by about 2 eV either way. Silica's is 9.9 eV against a measured 8.9 (Afanas'ev and Stesmans, 2000), and MgO's barriers on GaN are 2.3 eV for holes and 0.1 for electrons, against a measured 1.2 and 2.8 (Supardan and colleagues, 2019)."], "quench_ps": 13.8, "partly_crystallised": false, "strongest_bragg_peak_of_the_cations": 0.374, "barriers_ev": {"electrons": 1.429, "holes": 1.079}, "r2scan_gap_at_one_k_point_ev": 2.373, "largest_force_left_ev_angstrom": 0.055, "structure_from_learned_potential": {"lattice_angstrom": [[9.567, 5.524, 0.0], [-9.567, 5.524, 0.0], [0.0, 0.0, 44.992]], "sites_fractional": [["Ga", 0.9918, 0.4965, 0.6237], ["Ga", 0.1659, 0.8339, 0.6247], ["Ga", 0.9924, 0.9997, 0.6239], ["Ga", 0.1611, 0.3357, 0.6232], ["Ga", 0.3297, 0.669, 0.6236], ["Ga", 0.3271, 0.166, 0.6245], ["Ga", 0.4921, 0.4992, 0.622], ["Ga", 0.6606, 0.8334, 0.6245], ["Ga", 0.5007, 0.0066, 0.6265], ["Ga", 0.656, 0.3355, 0.6226], ["Ga", 0.8289, 0.6664, 0.6148], ["Ga", 0.8298, 0.1651, 0.6215], ["N", 0.1602, 0.6653, 0.61], ["N", 0.3311, 0.0016, 0.61], ["N", 0.1602, 0.1655, 0.61], ["N", 0.3278, 0.5025, 0.6087], ["N", 0.4965, 0.8367, 0.6101], ["N", 0.4905, 0.332, 0.6085], ["N", 0.6616, 0.6664, 0.6086], ["N", 0.827, 0.9958, 0.6089], ["N", 0.6636, 0.1712, 0.6095], ["N", 0.8269, 0.4987, 0.6084], ["N", 0.9979, 0.8345, 0.6099], ["N", 0.9944, 0.3336, 0.608], ["Ga", 0.1661, 0.6665, 0.5663], ["Ga", 0.3341, 0.0008, 0.5666], ["Ga", 0.1665, 0.167, 0.5663], ["Ga", 0.3319, 0.5003, 0.5656], ["Ga", 0.4994, 0.8344, 0.5665], ["Ga", 0.4984, 0.3325, 0.5655], ["Ga", 0.664, 0.6669, 0.5647], ["Ga", 0.8325, 0.9992, 0.5657], ["Ga", 0.6656, 0.1664, 0.5661], ["Ga", 0.8329, 0.4976, 0.5647], ["Ga", 0.0025, 0.8358, 0.5652], ["Ga", 0.9996, 0.3334, 0.5654], ["N", 0.0, 0.5, 0.5517], ["N", 0.1667, 0.8333, 0.5517], ["N", 0.0, 0.0, 0.5517], ["N", 0.1667, 0.3333, 0.5517], ["N", 0.3333, 0.6667, 0.5517], ["N", 0.3333, 0.1667, 0.5517], ["N", 0.5, 0.5, 0.5517], ["N", 0.6667, 0.8333, 0.5517], ["N", 0.5, 0.0, 0.5517], ["N", 0.6667, 0.3333, 0.5517], ["N", 0.8333, 0.6667, 0.5517], ["N", 0.8333, 0.1667, 0.5517], ["Ga", 0.0, 0.5, 0.5082], ["Ga", 0.1667, 0.8333, 0.5082], ["Ga", 0.0, 0.0, 0.5082], ["Ga", 0.1667, 0.3333, 0.5082], ["Ga", 0.3333, 0.6667, 0.5082], ["Ga", 0.3333, 0.1667, 0.5082], ["Ga", 0.5, 0.5, 0.5082], ["Ga", 0.6667, 0.8333, 0.5082], ["Ga", 0.5, 0.0, 0.5082], ["Ga", 0.6667, 0.3333, 0.5082], ["Ga", 0.8333, 0.6667, 0.5082], ["Ga", 0.8333, 0.1667, 0.5082], ["N", 0.1667, 0.6667, 0.4939], ["N", 0.3333, 1.0, 0.4939], ["N", 0.1667, 0.1667, 0.4939], ["N", 0.3333, 0.5, 0.4939], ["N", 0.5, 0.8333, 0.4939], ["N", 0.5, 0.3333, 0.4939], ["N", 0.6667, 0.6667, 0.4939], ["N", 0.8333, 1.0, 0.4939], ["N", 0.6667, 0.1667, 0.4939], ["N", 0.8333, 0.5, 0.4939], ["N", 0.0, 0.8333, 0.4939], ["N", 1.0, 0.3333, 0.4939], ["Ga", 0.1667, 0.6667, 0.4504], ["Ga", 0.3333, 1.0, 0.4504], ["Ga", 0.1667, 0.1667, 0.4504], ["Ga", 0.3333, 0.5, 0.4504], ["Ga", 0.5, 0.8333, 0.4504], ["Ga", 0.5, 0.3333, 0.4504], ["Ga", 0.6667, 0.6667, 0.4504], ["Ga", 0.8333, 1.0, 0.4504], ["Ga", 0.6667, 0.1667, 0.4504], ["Ga", 0.8333, 0.5, 0.4504], ["Ga", 0.0, 0.8333, 0.4504], ["Ga", 1.0, 0.3333, 0.4504], ["N", 0.0, 0.5, 0.4362], ["N", 0.1667, 0.8333, 0.4362], ["N", 0.0, 0.0, 0.4362], ["N", 0.1667, 0.3333, 0.4362], ["N", 0.3333, 0.6667, 0.4362], ["N", 0.3333, 0.1667, 0.4362], ["N", 0.5, 0.5, 0.4362], ["N", 0.6667, 0.8333, 0.4362], ["N", 0.5, 0.0, 0.4362], ["N", 0.6667, 0.3333, 0.4362], ["N", 0.8333, 0.6667, 0.4362], ["N", 0.8333, 0.1667, 0.4362], ["Ga", 0.0, 0.5, 0.3927], ["Ga", 0.1667, 0.8333, 0.3927], ["Ga", 0.0, 0.0, 0.3927], ["Ga", 0.1667, 0.3333, 0.3927], ["Ga", 0.3333, 0.6667, 0.3927], ["Ga", 0.3333, 0.1667, 0.3927], ["Ga", 0.5, 0.5, 0.3927], ["Ga", 0.6667, 0.8333, 0.3927], ["Ga", 0.5, 0.0, 0.3927], ["Ga", 0.6667, 0.3333, 0.3927], ["Ga", 0.8333, 0.6667, 0.3927], ["Ga", 0.8333, 0.1667, 0.3927], ["N", 0.1667, 0.6667, 0.3785], ["N", 0.3333, 1.0, 0.3785], ["N", 0.1667, 0.1667, 0.3785], ["N", 0.3333, 0.5, 0.3785], ["N", 0.5, 0.8333, 0.3785], ["N", 0.5, 0.3333, 0.3785], ["N", 0.6667, 0.6667, 0.3785], ["N", 0.8333, 1.0, 0.3785], ["N", 0.6667, 0.1667, 0.3785], ["N", 0.8333, 0.5, 0.3785], ["N", 0.0, 0.8333, 0.3785], ["N", 1.0, 0.3333, 0.3785], ["H", 0.3333, 1.0, 0.3558], ["H", 0.1667, 0.1667, 0.3558], ["H", 0.3333, 0.5, 0.3558], ["H", 0.5, 0.8333, 0.3558], ["H", 0.6667, 0.6667, 0.3558], ["H", 0.6667, 0.1667, 0.3558], ["H", 0.8333, 0.5, 0.3558], ["H", 0.0, 0.8333, 0.3558], ["H", 1.0, 0.3333, 0.3558], ["Ga", 0.999, 0.5062, 0.0006], ["Ga", 0.1716, 0.8382, 0.0009], ["Ga", 0.0016, 0.0024, 0.9999], ["Ga", 0.171, 0.3405, 0.0023], ["Ga", 0.3333, 0.6674, 0.9984], ["Ga", 0.34, 0.1719, 0.0018], ["Ga", 0.5007, 0.5033, 1.0], ["Ga", 0.6679, 0.8376, 0.9965], ["Ga", 0.4996, 0.0001, 0.0022], ["Ga", 0.6687, 0.3437, 0.0016], ["Ga", 0.8345, 0.6701, 0.9997], ["Ga", 0.8421, 0.1724, 0.0005], ["N", 0.1675, 0.67, 0.0141], ["N", 0.3362, 0.0041, 0.0156], ["N", 0.1689, 0.1685, 0.0141], ["N", 0.3376, 0.5056, 0.015], ["N", 0.5028, 0.8349, 0.0139], ["N", 0.5025, 0.3384, 0.0156], ["N", 0.6689, 0.6728, 0.0127], ["N", 0.8346, 0.002, 0.0135], ["N", 0.6705, 0.1724, 0.0127], ["N", 0.8342, 0.506, 0.0153], ["N", 0.0019, 0.8363, 0.0138], ["N", 0.0023, 0.3404, 0.015], ["Ga", 0.1673, 0.667, 0.0575], ["Ga", 0.3335, 0.0003, 0.0585], ["Ga", 0.1667, 0.1664, 0.0578], ["Ga", 0.3345, 0.5014, 0.0579], ["Ga", 0.5007, 0.8325, 0.0572], ["Ga", 0.5003, 0.3343, 0.0584], ["Ga", 0.667, 0.668, 0.0568], ["Ga", 0.8328, 0.9993, 0.0572], ["Ga", 0.6675, 0.1676, 0.0574], ["Ga", 0.8338, 0.5012, 0.0583], ["Ga", 0.0001, 0.8335, 0.0575], ["Ga", 0.0001, 0.3343, 0.0581], ["N", 0.0, 0.5, 0.072], ["N", 0.1667, 0.8333, 0.072], ["N", 0.0, 0.0, 0.072], ["N", 0.1667, 0.3333, 0.072], ["N", 0.3333, 0.6667, 0.072], ["N", 0.3333, 0.1667, 0.072], ["N", 0.5, 0.5, 0.072], ["N", 0.6667, 0.8333, 0.072], ["N", 0.5, 0.0, 0.072], ["N", 0.6667, 0.3333, 0.072], ["N", 0.8333, 0.6667, 0.072], ["N", 0.8333, 0.1667, 0.072], ["Ga", 0.0, 0.5, 0.1155], ["Ga", 0.1667, 0.8333, 0.1155], ["Ga", 0.0, 0.0, 0.1155], ["Ga", 0.1667, 0.3333, 0.1155], ["Ga", 0.3333, 0.6667, 0.1155], ["Ga", 0.3333, 0.1667, 0.1155], ["Ga", 0.5, 0.5, 0.1155], ["Ga", 0.6667, 0.8333, 0.1155], ["Ga", 0.5, 0.0, 0.1155], ["Ga", 0.6667, 0.3333, 0.1155], ["Ga", 0.8333, 0.6667, 0.1155], ["Ga", 0.8333, 0.1667, 0.1155], ["N", 0.1667, 0.6667, 0.1297], ["N", 0.3333, 1.0, 0.1297], ["N", 0.1667, 0.1667, 0.1297], ["N", 0.3333, 0.5, 0.1297], ["N", 0.5, 0.8333, 0.1297], ["N", 0.5, 0.3333, 0.1297], ["N", 0.6667, 0.6667, 0.1297], ["N", 0.8333, 1.0, 0.1297], ["N", 0.6667, 0.1667, 0.1297], ["N", 0.8333, 0.5, 0.1297], ["N", 0.0, 0.8333, 0.1297], ["N", 1.0, 0.3333, 0.1297], ["Ga", 0.1667, 0.6667, 0.1732], ["Ga", 0.3333, 1.0, 0.1732], ["Ga", 0.1667, 0.1667, 0.1732], ["Ga", 0.3333, 0.5, 0.1732], ["Ga", 0.5, 0.8333, 0.1732], ["Ga", 0.5, 0.3333, 0.1732], ["Ga", 0.6667, 0.6667, 0.1732], ["Ga", 0.8333, 1.0, 0.1732], ["Ga", 0.6667, 0.1667, 0.1732], ["Ga", 0.8333, 0.5, 0.1732], ["Ga", 0.0, 0.8333, 0.1732], ["Ga", 1.0, 0.3333, 0.1732], ["N", 0.0, 0.5, 0.1874], ["N", 0.1667, 0.8333, 0.1874], ["N", 0.0, 0.0, 0.1874], ["N", 0.1667, 0.3333, 0.1874], ["N", 0.3333, 0.6667, 0.1874], ["N", 0.3333, 0.1667, 0.1874], ["N", 0.5, 0.5, 0.1874], ["N", 0.6667, 0.8333, 0.1874], ["N", 0.5, 0.0, 0.1874], ["N", 0.6667, 0.3333, 0.1874], ["N", 0.8333, 0.6667, 0.1874], ["N", 0.8333, 0.1667, 0.1874], ["Ga", 0.0, 0.5, 0.2309], ["Ga", 0.1667, 0.8333, 0.2309], ["Ga", 0.0, 0.0, 0.2309], ["Ga", 0.1667, 0.3333, 0.2309], ["Ga", 0.3333, 0.6667, 0.2309], ["Ga", 0.3333, 0.1667, 0.2309], ["Ga", 0.5, 0.5, 0.2309], ["Ga", 0.6667, 0.8333, 0.2309], ["Ga", 0.5, 0.0, 0.2309], ["Ga", 0.6667, 0.3333, 0.2309], ["Ga", 0.8333, 0.6667, 0.2309], ["Ga", 0.8333, 0.1667, 0.2309], ["N", 0.1667, 0.6667, 0.2451], ["N", 0.3333, 1.0, 0.2451], ["N", 0.1667, 0.1667, 0.2451], ["N", 0.3333, 0.5, 0.2451], ["N", 0.5, 0.8333, 0.2451], ["N", 0.5, 0.3333, 0.2451], ["N", 0.6667, 0.6667, 0.2451], ["N", 0.8333, 1.0, 0.2451], ["N", 0.6667, 0.1667, 0.2451], ["N", 0.8333, 0.5, 0.2451], ["N", 0.0, 0.8333, 0.2451], ["N", 1.0, 0.3333, 0.2451], ["H", 0.3333, 1.0, 0.2678], ["H", 0.1667, 0.1667, 0.2678], ["H", 0.3333, 0.5, 0.2678], ["H", 0.5, 0.8333, 0.2678], ["H", 0.6667, 0.6667, 0.2678], ["H", 0.6667, 0.1667, 0.2678], ["H", 0.8333, 0.5, 0.2678], ["H", 0.0, 0.8333, 0.2678], ["H", 1.0, 0.3333, 0.2678], ["O", 0.3894, 0.9245, 0.8421], ["Lu", 0.1629, 0.1204, 0.817], ["O", 0.826, 0.1514, 0.6621], ["O", 0.3619, 0.182, 0.9603], ["Lu", 0.3711, 0.734, 0.762], ["O", 0.3765, 0.5017, 0.8409], ["O", 0.4914, 0.0024, 0.9604], ["O", 0.8305, 0.0046, 0.7193], ["O", 0.418, 0.3109, 0.7383], ["O", 0.8733, 0.3694, 0.8474], ["O", 0.4965, 0.721, 0.8929], ["Lu", 0.9718, 0.0097, 0.7567], ["O", 0.7039, 0.0669, 0.8373], ["O", 0.0383, 0.1992, 0.9085], ["Lu", 0.2214, 0.3546, 0.875], ["Lu", 0.8924, 0.2122, 0.814], ["O", 0.6453, 0.6273, 0.7158], ["O", 0.1527, 0.246, 0.778], ["O", 0.4796, 0.4955, 0.6623], ["Lu", 0.187, 0.1887, 0.9378], ["O", 0.1985, 0.7354, 0.7807], ["O", 0.963, 0.6466, 0.9066], ["O", 0.2013, 0.626, 0.8401], ["Lu", 0.0167, 0.8367, 0.932], ["O", 0.5105, 0.0206, 0.6667], ["O", 0.0933, 0.2823, 0.8354], ["Lu", 0.7773, 0.2876, 0.6825], ["Lu", 0.7194, 0.8748, 0.8095], ["O", 0.36, 0.3427, 0.9106], ["O", 0.2032, 0.0223, 0.9124], ["Lu", 0.8426, 0.4828, 0.81], ["O", 0.5561, 0.2284, 0.851], ["Lu", 0.3537, 0.099, 0.7584], ["Lu", 0.6587, 0.0251, 0.7406], ["O", 0.6594, 0.4981, 0.8027], ["Lu", 0.7114, 0.2055, 0.8737], ["O", 0.6653, 0.4978, 0.9104], ["O", 0.9388, 0.9927, 0.8234], ["Ti", 0.2724, 0.3483, 0.7439], ["Lu", 0.0228, 0.5436, 0.8722], ["O", 0.8525, 0.6669, 0.9582], ["Lu", 0.3477, 0.0683, 0.872], ["O", 0.8338, 0.3592, 0.911], ["Lu", 0.4224, 0.7276, 0.8489], ["O", 0.6699, 0.8556, 0.9551], ["O", 0.7924, 0.8033, 0.7734], ["Lu", 0.8712, 0.3658, 0.7524], ["O", 0.6431, 0.3498, 0.6638], ["O", 0.1939, 0.6749, 0.722], ["O", 0.8066, 0.0628, 0.7768], ["Lu", 0.4798, 0.3457, 0.6887], ["O", 0.96, 0.4783, 0.664], ["O", 0.6524, 0.799, 0.6643], ["O", 0.1371, 0.1612, 0.7226], ["Lu", 0.6722, 0.1816, 0.9415], ["Lu", 0.3508, 0.8589, 0.691], ["Lu", 0.2052, 0.4612, 0.8071], ["O", 0.7045, 0.7415, 0.849], ["O", 0.8538, 0.1814, 0.9589], ["Lu", 0.4746, 0.817, 0.9318], ["O", 0.1405, 0.969, 0.777], ["O", 0.8671, 0.8553, 0.9007], ["O", 0.4968, 0.7805, 0.8032], ["Lu", 0.1854, 0.8021, 0.8225], ["O", 0.321, 0.175, 0.6661], ["O", 0.3331, 0.5174, 0.7679], ["Lu", 0.0882, 0.7657, 0.7456], ["O", 0.2984, 0.2245, 0.855], ["Lu", 0.9941, 0.176, 0.69], ["O", 0.9812, 0.8571, 0.7218], ["Lu", 0.1574, 0.0027, 0.6907], ["O", 0.9687, 0.4999, 0.9597], ["O", 0.0013, 0.0006, 0.9579], ["O", 0.6905, 0.2208, 0.7256], ["Lu", 0.9309, 0.8407, 0.8539], ["Lu", 0.4827, 0.6472, 0.6919], ["Ti", 0.3424, 0.0083, 0.9362], ["O", 0.733, 0.2688, 0.7915], ["O", 0.274, 0.957, 0.7221], ["Lu", 0.8439, 0.0171, 0.9276], ["O", 0.9787, 0.9867, 0.6657], ["Lu", 0.6592, 0.6808, 0.8937], ["O", 0.5032, 0.1817, 0.9142], ["Ti", 0.5085, 0.3647, 0.9328], ["O", 0.0041, 0.4154, 0.7904], ["O", 0.4777, 0.9986, 0.7681], ["Ti", 0.8367, 0.5162, 0.9339], ["Lu", 0.8056, 0.83, 0.6963], ["O", 0.3952, 0.1858, 0.8022], ["O", 0.3569, 0.9045, 0.9076], ["O", 0.5035, 0.4802, 0.9598], ["Lu", 0.7025, 0.6004, 0.7601], ["O", 0.1381, 0.3412, 0.6629], ["O", 0.688, 0.0537, 0.9077], ["Lu", 0.1377, 0.5093, 0.6898], ["O", 0.1655, 0.3389, 0.9622], ["O", 0.6746, 0.3648, 0.9595], ["Lu", 0.5457, 0.0908, 0.8118], ["O", 0.2967, 0.4587, 0.7117], ["O", 0.9688, 0.3361, 0.7142], ["Lu", 0.486, 0.3653, 0.8304], ["O", 0.1522, 0.9521, 0.8466], ["O", 0.326, 0.6735, 0.6654], ["O", 0.9659, 0.6694, 0.8381], ["O", 0.8783, 0.5639, 0.7591], ["O", 0.1923, 0.8743, 0.9603], ["O", 0.1745, 0.8473, 0.6653], ["Lu", 0.0379, 0.3774, 0.934], ["O", 0.1461, 0.4831, 0.8954], ["O", 0.4981, 0.8229, 0.7222], ["O", 0.3301, 0.6689, 0.9588]]}, "structure_after_r2scan": {"lattice_angstrom": [[9.567, 5.524, 0.0], [-9.567, 5.524, 0.0], [0.0, 0.0, 44.992]], "sites_fractional": [["Ga", 0.995, 0.4949, 0.6243], ["Ga", 0.1703, 0.8316, 0.6247], ["Ga", 0.9957, 0.9967, 0.6241], ["Ga", 0.1633, 0.3325, 0.6233], ["Ga", 0.3331, 0.666, 0.6238], ["Ga", 0.3298, 0.1638, 0.6244], ["Ga", 0.4949, 0.4968, 0.6217], ["Ga", 0.6641, 0.8308, 0.625], ["Ga", 0.5032, 0.0041, 0.6262], ["Ga", 0.6587, 0.3331, 0.6234], ["Ga", 0.8309, 0.6648, 0.6153], ["Ga", 0.8327, 0.1628, 0.6218], ["N", 0.1634, 0.6627, 0.6101], ["N", 0.3341, 0.9999, 0.6098], ["N", 0.1626, 0.163, 0.6099], ["N", 0.33, 0.4996, 0.6087], ["N", 0.5, 0.8343, 0.6102], ["N", 0.4939, 0.3297, 0.6085], ["N", 0.6636, 0.6644, 0.6083], ["N", 0.8302, 0.9937, 0.609], ["N", 0.6669, 0.1698, 0.6096], ["N", 0.8295, 0.497, 0.6089], ["N", 0.0013, 0.832, 0.6098], ["N", 0.997, 0.3319, 0.6081], ["Ga", 0.1665, 0.6661, 0.5666], ["Ga", 0.3345, 0.0006, 0.5667], ["Ga", 0.1667, 0.1667, 0.5664], ["Ga", 0.3321, 0.5, 0.5658], ["Ga", 0.5, 0.8341, 0.5668], ["Ga", 0.4988, 0.3321, 0.5657], ["Ga", 0.6645, 0.6669, 0.5649], ["Ga", 0.8328, 0.9989, 0.566], ["Ga", 0.666, 0.1664, 0.5664], ["Ga", 0.8331, 0.4973, 0.5651], ["Ga", 0.0028, 0.8356, 0.5655], ["Ga", 0.9999, 0.3332, 0.5657], ["N", 0.0, 0.5, 0.5517], ["N", 0.1667, 0.8333, 0.5517], ["N", 0.0, 0.0, 0.5517], ["N", 0.1667, 0.3333, 0.5517], ["N", 0.3333, 0.6667, 0.5517], ["N", 0.3333, 0.1667, 0.5517], ["N", 0.5, 0.5, 0.5517], ["N", 0.6667, 0.8333, 0.5517], ["N", 0.5, 0.0, 0.5517], ["N", 0.6667, 0.3333, 0.5517], ["N", 0.8333, 0.6667, 0.5517], ["N", 0.8333, 0.1667, 0.5517], ["Ga", 0.0, 0.5, 0.5082], ["Ga", 0.1667, 0.8333, 0.5082], ["Ga", 0.0, 0.0, 0.5082], ["Ga", 0.1667, 0.3333, 0.5082], ["Ga", 0.3333, 0.6667, 0.5082], ["Ga", 0.3333, 0.1667, 0.5082], ["Ga", 0.5, 0.5, 0.5082], ["Ga", 0.6667, 0.8333, 0.5082], ["Ga", 0.5, 0.0, 0.5082], ["Ga", 0.6667, 0.3333, 0.5082], ["Ga", 0.8333, 0.6667, 0.5082], ["Ga", 0.8333, 0.1667, 0.5082], ["N", 0.1667, 0.6667, 0.4939], ["N", 0.3333, 1.0, 0.4939], ["N", 0.1667, 0.1667, 0.4939], ["N", 0.3333, 0.5, 0.4939], ["N", 0.5, 0.8333, 0.4939], ["N", 0.5, 0.3333, 0.4939], ["N", 0.6667, 0.6667, 0.4939], ["N", 0.8333, 1.0, 0.4939], ["N", 0.6667, 0.1667, 0.4939], ["N", 0.8333, 0.5, 0.4939], ["N", 0.0, 0.8333, 0.4939], ["N", 1.0, 0.3333, 0.4939], ["Ga", 0.1667, 0.6667, 0.4504], ["Ga", 0.3333, 1.0, 0.4504], ["Ga", 0.1667, 0.1667, 0.4504], ["Ga", 0.3333, 0.5, 0.4504], ["Ga", 0.5, 0.8333, 0.4504], ["Ga", 0.5, 0.3333, 0.4504], ["Ga", 0.6667, 0.6667, 0.4504], ["Ga", 0.8333, 1.0, 0.4504], ["Ga", 0.6667, 0.1667, 0.4504], ["Ga", 0.8333, 0.5, 0.4504], ["Ga", 0.0, 0.8333, 0.4504], ["Ga", 1.0, 0.3333, 0.4504], ["N", 0.0, 0.5, 0.4362], ["N", 0.1667, 0.8333, 0.4362], ["N", 0.0, 0.0, 0.4362], ["N", 0.1667, 0.3333, 0.4362], ["N", 0.3333, 0.6667, 0.4362], ["N", 0.3333, 0.1667, 0.4362], ["N", 0.5, 0.5, 0.4362], ["N", 0.6667, 0.8333, 0.4362], ["N", 0.5, 0.0, 0.4362], ["N", 0.6667, 0.3333, 0.4362], ["N", 0.8333, 0.6667, 0.4362], ["N", 0.8333, 0.1667, 0.4362], ["Ga", 0.0, 0.5, 0.3927], ["Ga", 0.1667, 0.8333, 0.3927], ["Ga", 0.0, 0.0, 0.3927], ["Ga", 0.1667, 0.3333, 0.3927], ["Ga", 0.3333, 0.6667, 0.3927], ["Ga", 0.3333, 0.1667, 0.3927], ["Ga", 0.5, 0.5, 0.3927], ["Ga", 0.6667, 0.8333, 0.3927], ["Ga", 0.5, 0.0, 0.3927], ["Ga", 0.6667, 0.3333, 0.3927], ["Ga", 0.8333, 0.6667, 0.3927], ["Ga", 0.8333, 0.1667, 0.3927], ["N", 0.1667, 0.6667, 0.3785], ["N", 0.3333, 1.0, 0.3785], ["N", 0.1667, 0.1667, 0.3785], ["N", 0.3333, 0.5, 0.3785], ["N", 0.5, 0.8333, 0.3785], ["N", 0.5, 0.3333, 0.3785], ["N", 0.6667, 0.6667, 0.3785], ["N", 0.8333, 1.0, 0.3785], ["N", 0.6667, 0.1667, 0.3785], ["N", 0.8333, 0.5, 0.3785], ["N", 0.0, 0.8333, 0.3785], ["N", 1.0, 0.3333, 0.3785], ["H", 0.3333, 1.0, 0.3558], ["H", 0.1667, 0.1667, 0.3558], ["H", 0.3333, 0.5, 0.3558], ["H", 0.5, 0.8333, 0.3558], ["H", 0.6667, 0.6667, 0.3558], ["H", 0.6667, 0.1667, 0.3558], ["H", 0.8333, 0.5, 0.3558], ["H", 0.0, 0.8333, 0.3558], ["H", 1.0, 0.3333, 0.3558], ["Ga", 0.9995, 0.5044, 0.0005], ["Ga", 0.1717, 0.8367, 0.0012], ["Ga", 0.0015, 0.0003, 1.0], ["Ga", 0.1716, 0.3383, 0.0022], ["Ga", 0.3331, 0.6654, 0.9984], ["Ga", 0.3401, 0.1705, 0.002], ["Ga", 0.5014, 0.502, 0.9999], ["Ga", 0.6681, 0.8361, 0.997], ["Ga", 0.4997, 0.9981, 0.0024], ["Ga", 0.6692, 0.3418, 0.0015], ["Ga", 0.8349, 0.6677, 0.9996], ["Ga", 0.8425, 0.1707, 0.0004], ["N", 0.1677, 0.6683, 0.0142], ["N", 0.3367, 0.0028, 0.0158], ["N", 0.169, 0.1666, 0.0143], ["N", 0.3381, 0.5037, 0.015], ["N", 0.5026, 0.833, 0.0141], ["N", 0.5033, 0.3372, 0.0157], ["N", 0.6698, 0.6713, 0.0129], ["N", 0.8351, 0.0007, 0.0137], ["N", 0.6709, 0.1708, 0.0129], ["N", 0.8348, 0.5041, 0.0154], ["N", 0.0019, 0.8344, 0.014], ["N", 0.0031, 0.339, 0.0149], ["Ga", 0.1672, 0.6667, 0.0574], ["Ga", 0.3335, 0.0003, 0.0585], ["Ga", 0.1666, 0.1662, 0.0577], ["Ga", 0.3346, 0.5012, 0.0578], ["Ga", 0.5005, 0.8322, 0.0573], ["Ga", 0.5004, 0.3343, 0.0583], ["Ga", 0.6672, 0.6678, 0.0568], ["Ga", 0.8329, 0.9992, 0.0572], ["Ga", 0.6676, 0.1675, 0.0573], ["Ga", 0.8339, 0.501, 0.0581], ["Ga", 1.0, 0.8333, 0.0575], ["Ga", 0.0003, 0.3344, 0.0579], ["N", 0.0, 0.5, 0.072], ["N", 0.1667, 0.8333, 0.072], ["N", 0.0, 0.0, 0.072], ["N", 0.1667, 0.3333, 0.072], ["N", 0.3333, 0.6667, 0.072], ["N", 0.3333, 0.1667, 0.072], ["N", 0.5, 0.5, 0.072], ["N", 0.6667, 0.8333, 0.072], ["N", 0.5, 0.0, 0.072], ["N", 0.6667, 0.3333, 0.072], ["N", 0.8333, 0.6667, 0.072], ["N", 0.8333, 0.1667, 0.072], ["Ga", 0.0, 0.5, 0.1155], ["Ga", 0.1667, 0.8333, 0.1155], ["Ga", 0.0, 0.0, 0.1155], ["Ga", 0.1667, 0.3333, 0.1155], ["Ga", 0.3333, 0.6667, 0.1155], ["Ga", 0.3333, 0.1667, 0.1155], ["Ga", 0.5, 0.5, 0.1155], ["Ga", 0.6667, 0.8333, 0.1155], ["Ga", 0.5, 0.0, 0.1155], ["Ga", 0.6667, 0.3333, 0.1155], ["Ga", 0.8333, 0.6667, 0.1155], ["Ga", 0.8333, 0.1667, 0.1155], ["N", 0.1667, 0.6667, 0.1297], ["N", 0.3333, 1.0, 0.1297], ["N", 0.1667, 0.1667, 0.1297], ["N", 0.3333, 0.5, 0.1297], ["N", 0.5, 0.8333, 0.1297], ["N", 0.5, 0.3333, 0.1297], ["N", 0.6667, 0.6667, 0.1297], ["N", 0.8333, 1.0, 0.1297], ["N", 0.6667, 0.1667, 0.1297], ["N", 0.8333, 0.5, 0.1297], ["N", 0.0, 0.8333, 0.1297], ["N", 1.0, 0.3333, 0.1297], ["Ga", 0.1667, 0.6667, 0.1732], ["Ga", 0.3333, 1.0, 0.1732], ["Ga", 0.1667, 0.1667, 0.1732], ["Ga", 0.3333, 0.5, 0.1732], ["Ga", 0.5, 0.8333, 0.1732], ["Ga", 0.5, 0.3333, 0.1732], ["Ga", 0.6667, 0.6667, 0.1732], ["Ga", 0.8333, 1.0, 0.1732], ["Ga", 0.6667, 0.1667, 0.1732], ["Ga", 0.8333, 0.5, 0.1732], ["Ga", 0.0, 0.8333, 0.1732], ["Ga", 1.0, 0.3333, 0.1732], ["N", 0.0, 0.5, 0.1874], ["N", 0.1667, 0.8333, 0.1874], ["N", 0.0, 0.0, 0.1874], ["N", 0.1667, 0.3333, 0.1874], ["N", 0.3333, 0.6667, 0.1874], ["N", 0.3333, 0.1667, 0.1874], ["N", 0.5, 0.5, 0.1874], ["N", 0.6667, 0.8333, 0.1874], ["N", 0.5, 0.0, 0.1874], ["N", 0.6667, 0.3333, 0.1874], ["N", 0.8333, 0.6667, 0.1874], ["N", 0.8333, 0.1667, 0.1874], ["Ga", 0.0, 0.5, 0.2309], ["Ga", 0.1667, 0.8333, 0.2309], ["Ga", 0.0, 0.0, 0.2309], ["Ga", 0.1667, 0.3333, 0.2309], ["Ga", 0.3333, 0.6667, 0.2309], ["Ga", 0.3333, 0.1667, 0.2309], ["Ga", 0.5, 0.5, 0.2309], ["Ga", 0.6667, 0.8333, 0.2309], ["Ga", 0.5, 0.0, 0.2309], ["Ga", 0.6667, 0.3333, 0.2309], ["Ga", 0.8333, 0.6667, 0.2309], ["Ga", 0.8333, 0.1667, 0.2309], ["N", 0.1667, 0.6667, 0.2451], ["N", 0.3333, 1.0, 0.2451], ["N", 0.1667, 0.1667, 0.2451], ["N", 0.3333, 0.5, 0.2451], ["N", 0.5, 0.8333, 0.2451], ["N", 0.5, 0.3333, 0.2451], ["N", 0.6667, 0.6667, 0.2451], ["N", 0.8333, 1.0, 0.2451], ["N", 0.6667, 0.1667, 0.2451], ["N", 0.8333, 0.5, 0.2451], ["N", 0.0, 0.8333, 0.2451], ["N", 1.0, 0.3333, 0.2451], ["H", 0.3333, 1.0, 0.2678], ["H", 0.1667, 0.1667, 0.2678], ["H", 0.3333, 0.5, 0.2678], ["H", 0.5, 0.8333, 0.2678], ["H", 0.6667, 0.6667, 0.2678], ["H", 0.6667, 0.1667, 0.2678], ["H", 0.8333, 0.5, 0.2678], ["H", 0.0, 0.8333, 0.2678], ["H", 1.0, 0.3333, 0.2678], ["O", 0.3983, 0.9214, 0.8417], ["Lu", 0.1751, 0.1166, 0.8188], ["O", 0.8325, 0.148, 0.6622], ["O", 0.3614, 0.1786, 0.9608], ["Lu", 0.3823, 0.7202, 0.762], ["O", 0.3881, 0.5033, 0.8431], ["O", 0.4921, 0.9978, 0.9608], ["O", 0.8399, 0.993, 0.7199], ["O", 0.4261, 0.2984, 0.7387], ["O", 0.8921, 0.3653, 0.8475], ["O", 0.5086, 0.7236, 0.8932], ["Lu", 0.9838, 0.9971, 0.7573], ["O", 0.7145, 0.0579, 0.8374], ["O", 0.0379, 0.1931, 0.9085], ["Lu", 0.2326, 0.3538, 0.8753], ["Lu", 0.9066, 0.1995, 0.8142], ["O", 0.6538, 0.6155, 0.7154], ["O", 0.1604, 0.2112, 0.7761], ["O", 0.4861, 0.491, 0.6617], ["Lu", 0.1866, 0.1814, 0.9374], ["O", 0.2045, 0.7045, 0.7815], ["O", 0.9647, 0.6433, 0.9062], ["O", 0.2124, 0.6283, 0.8411], ["Lu", 0.0171, 0.83, 0.9324], ["O", 0.5171, 0.0165, 0.6663], ["O", 0.1134, 0.2797, 0.8339], ["Lu", 0.783, 0.2823, 0.6833], ["Lu", 0.7289, 0.8619, 0.8097], ["O", 0.3619, 0.3399, 0.9114], ["O", 0.2031, 0.0143, 0.9125], ["Lu", 0.8571, 0.4747, 0.8102], ["O", 0.5705, 0.2252, 0.8517], ["Lu", 0.3614, 0.088, 0.7597], ["Lu", 0.6696, 0.0155, 0.7418], ["O", 0.6714, 0.4852, 0.8025], ["Lu", 0.7279, 0.2014, 0.8731], ["O", 0.6677, 0.4896, 0.9106], ["O", 0.9485, 0.986, 0.8241], ["Ti", 0.2791, 0.3328, 0.7444], ["Lu", 0.0337, 0.545, 0.8727], ["O", 0.8544, 0.6614, 0.9585], ["Lu", 0.3581, 0.0613, 0.8729], ["O", 0.8371, 0.3545, 0.9111], ["Lu", 0.4335, 0.7326, 0.8498], ["O", 0.6705, 0.8543, 0.9557], ["O", 0.8013, 0.7898, 0.7736], ["Lu", 0.8828, 0.3554, 0.7529], ["O", 0.6479, 0.3456, 0.6646], ["O", 0.2097, 0.6684, 0.722], ["O", 0.8195, 0.0507, 0.7771], ["Lu", 0.4807, 0.3411, 0.6893], ["O", 0.9684, 0.4743, 0.6647], ["O", 0.6636, 0.7923, 0.6645], ["O", 0.1454, 0.1501, 0.7211], ["Lu", 0.6717, 0.1762, 0.9412], ["Lu", 0.3622, 0.8537, 0.6914], ["Lu", 0.2178, 0.4723, 0.8092], ["O", 0.7152, 0.7303, 0.8486], ["O", 0.8541, 0.1768, 0.9591], ["Lu", 0.4765, 0.8128, 0.932], ["O", 0.1532, 0.9391, 0.7793], ["O", 0.8685, 0.8498, 0.9012], ["O", 0.5057, 0.7683, 0.8036], ["Lu", 0.1946, 0.8037, 0.8205], ["O", 0.3262, 0.1698, 0.6657], ["O", 0.3344, 0.4992, 0.769], ["Lu", 0.1012, 0.7532, 0.7466], ["O", 0.3122, 0.222, 0.8562], ["Lu", 0.999, 0.1658, 0.6904], ["O", 0.9925, 0.8453, 0.7223], ["Lu", 0.167, 0.9953, 0.6912], ["O", 0.9706, 0.4947, 0.9596], ["O", 0.0014, 0.9956, 0.9581], ["O", 0.7011, 0.2094, 0.7263], ["Lu", 0.9414, 0.8336, 0.8551], ["Lu", 0.4926, 0.6413, 0.6923], ["Ti", 0.3424, 0.0035, 0.9367], ["O", 0.7454, 0.2586, 0.7919], ["O", 0.2848, 0.95, 0.7224], ["Lu", 0.8446, 0.0115, 0.9275], ["O", 0.9861, 0.9777, 0.6657], ["Lu", 0.663, 0.6723, 0.8932], ["O", 0.4997, 0.176, 0.9152], ["Ti", 0.5097, 0.3603, 0.9335], ["O", 0.015, 0.4017, 0.7904], ["O", 0.4856, 0.9873, 0.769], ["Ti", 0.8377, 0.5098, 0.9337], ["Lu", 0.8171, 0.8195, 0.6969], ["O", 0.4067, 0.1796, 0.8032], ["O", 0.3603, 0.8995, 0.9081], ["O", 0.5087, 0.4799, 0.9601], ["Lu", 0.7136, 0.5872, 0.76], ["O", 0.1433, 0.3324, 0.663], ["O", 0.6897, 0.0487, 0.9077], ["Lu", 0.1474, 0.5005, 0.6902], ["O", 0.1665, 0.3318, 0.9622], ["O", 0.6764, 0.3599, 0.9596], ["Lu", 0.558, 0.0867, 0.8122], ["O", 0.311, 0.4478, 0.7117], ["O", 0.9786, 0.3281, 0.7142], ["Lu", 0.4993, 0.361, 0.8314], ["O", 0.1618, 0.9474, 0.8477], ["O", 0.3344, 0.6668, 0.6654], ["O", 0.9769, 0.6648, 0.8376], ["O", 0.8914, 0.5544, 0.7591], ["O", 0.192, 0.8694, 0.9608], ["O", 0.1861, 0.8424, 0.6651], ["Lu", 0.0401, 0.3727, 0.934], ["O", 0.1529, 0.4792, 0.8958], ["O", 0.5097, 0.8155, 0.7222], ["O", 0.3298, 0.664, 0.9588]]}, "definitions": "The barrier for holes is the channel's valence edge less the insulator's, and that for electrons is the insulator's conduction edge less the channel's. By our own rule, the glass's valence edge passes over one filled level for every 20 anions, which in oxides usually puts it 0.2 to 0.7 eV under the highest, and with nitrogen can put it further. Its conduction edge passes over up to as many empty levels that are spread over fewer than ten atoms.", "run_times": ["r²SCAN and HSE06 on the channel's crystal (4 atoms): 11 s on 16 vCPUs (Intel Xeon).", "melt, quench and vibrations of the glass with PET-MAD, 6 runs (102 atoms): 1,221 to 1,552 s each on 4 vCPUs (AMD EPYC, Intel Xeon).", "r²SCAN relaxation of the glass in the DFT code, 6 runs (102 atoms): 172 to 1,055 s each on 16 vCPUs (AMD EPYC, Intel Xeon).", "levels of the glass in the DFT code, once with HSE06 and twice with dielectric-dependent PBE0, 6 runs (102 atoms): 502 to 1,461 s each on 16 vCPUs (AMD EPYC, Intel Xeon).", "melt and quench of the insulator on the channel with PET-MAD, 10 runs (279 atoms): 645 to 2,019 s each on 16 vCPUs (AMD EPYC, Intel Xeon).", "r²SCAN relaxation of the stack in the DFT code, 10 runs (369 atoms): 510 to 1,086 s each on 16 vCPUs (AMD EPYC, Intel Xeon)."]}